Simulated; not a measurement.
{"formula": "Cu2HgGeTe2Se2", "space_group": "C2", "property": "lattice thermal conductivity", "of": {"temperature_K": 600}, "method": {"name": "the phonons' Boltzmann equation with three-phonon, four-phonon and isotope scattering but none by electrons, and wave-like tunnelling between branches, on forces from r²SCAN+rVV10", "program": "The DFT code, phono3py 4.13 and FourPhonon 1.3, with our own scripts for the force constants", "known_error": "In our tests near 300 K, some in PBEsol, crystals that were too anharmonic for this method or had imaginary modes came out at 0.3 to 4 times the measured value."}, "notes": ["Te and Se are ordered here on sites with like surroundings, over which a real sample may mix them at random. The conductivity is the ordered model's. Scattering by disorder is left out, so the disordered alloy's may be several times lower, above all where it mixes unlike masses.", "The supercells' electrons are smeared by 0.2 eV, which weakens any anomaly that comes from the Fermi surface.", "Wavevectors q are in the reciprocal axes of the conventional cell.", "The values leave out spin–orbit coupling.", "The remaining notes are on the crystal's structure and ground state.", "r²SCAN+rVV10 puts Cu's and Ag's filled d levels too high, so such a compound's gap is typically 0.6 to 1.1 eV too narrow, and can close."], "caution": "Some of these results are doubtful; see the notes after them.", "structure": {"cell": {"a": 12.838, "b": 5.965, "c": 5.95, "beta": 116.75}, "sites": [["Cu", "4c", 0.2498, 0, 0.2773], ["Hg", "2a", 0, 0.5035, 0], ["Ge", "2b", 0, 0.0315, 0.5], ["Te", "4c", 0.1416, 0.7773, 0.8699], ["Se", "4c", 0.134, 0.2424, 0.3976]], "relaxed_in": "r²SCAN+rVV10", "starting_structure": "a calculated one from the Open Quantum Materials Database"}, "values": {"conductivity_W_per_m_K": null}, "ground_state": {"method": "r²SCAN+rVV10", "program": "dft", "energy_above_hull_meV_per_atom": 20, "magnetic_order": "none"}, "notes_on_the_results": {"notes": ["The conductivity isn't settled, since in displacements as large as thermal motion's at 600 K the cubic forces are 33.3% of the harmonic ones, and we trust force constants of the lattice at rest only up to 30%. Its phonons' widths are on average 7.7% of their frequencies. The fitted force constants give no imaginary phonon.", "The solution itself came to 0.82 W/(m K), as a mean over directions. That and the figures below may be far off, and count as no values. In our tests, crystals that were too anharmonic mostly came out at 0.4 to 0.9 times their measured conductivities, but CuI at 4 times. The force constants were fitted to the forces in 178 randomly displaced supercells, without the long-range forces of Born charges, which need a gap.", "By direction, the solution came to 0.79 W/(m K) along a, 0.89 along b and 0.88 along c, and its principal values are 0.69, 0.89 and 0.89. The lowest lies 16° from the normal to b and c.", "In r²SCAN+rVV10 the crystal has no gap, or one of under 0.1 eV. Heat that electrons carry, which is most of a good metal's, is left out, and so is their scattering of phonons. In our test, InAs, InSb and black phosphorus, whose calculated gaps are under 0.1 eV, came within 13% of their measured conductivities. Cu, TiC and θ-TaN came within 15% of the lattice's part in published calculations that have that scattering, but W was 4 times as high. Al was about 2 to 3.5 times as high as published even without it. TiN, HfN, TaC and NbC, which were checked for their high values, were 4 to 9 times as high as published lattice parts.", "The heat capacity is 1.61 MJ/(m³ K). In displacements as large as classical thermal motion's, the cubic forces are 33% of the harmonic ones. The strongest bonds set that figure, which says little of a loosely held atom. Over all the modes, most of which carry little heat, the phonons' widths are on average 7.7% of their frequencies, and would be 4.5% without four-phonon scattering. Four-phonon collisions make 35% of the scattering of those that carry the heat.", "Half of the heat is carried by phonons below 21 cm⁻¹, and nine tenths below 88, in a spectrum that reaches 257 and whose widest gap runs from 202 to 219. Half is carried by free paths of over 22 nm, in modes that hold 0.40% of the heat capacity. Half is carried by phonons that are faster than 1.7 km/s, and half by those that live longer than 15 ps. These medians follow whichever modes still carry the heat, so more scattering can raise them.", "By frequency, in steps of 20 cm⁻¹ from zero, the shares of the heat are 45, 21, 13, 7, 9 and 3%, with 2% above 120. By branch, counted from the lowest at each wavevector, the first 6 carry 29, 25, 12, 6, 6 and 3%, and the other 18 together 20%.", "These are the 8 modes with the largest shares of the heat on this mesh of 1,210 wavevectors, each with its number of equivalent wavevectors, its frequency, speed and lifetime, and their joint share: branch 1 at q = (0, 1/11, 0), ×2, 11 cm⁻¹, 2.1 km/s, 110 ps, 3.9%; branch 3 at q = (1/5, 0, 0), ×2, 19 cm⁻¹, 3.2 km/s, 35 ps, 3.2%; branch 1 at q = (1/5, 0, −1/11), ×2, 9 cm⁻¹, 1.7 km/s, 100 ps, 2.7%; branch 2 at q = (1/5, 1/11, −1/11), ×4, 14 cm⁻¹, 1.9 km/s, 49 ps, 2.6%; branch 2 at q = (0, 1/11, 1/11), ×4, 14 cm⁻¹, 2.0 km/s, 42 ps, 2.5%; branch 2 at q = (0, 1/11, 0), ×2, 11 cm⁻¹, 2.0 km/s, 73 ps, 2.4%; branch 1 at q = (0, 0, 1/11), ×2, 8 cm⁻¹, 1.9 km/s, 65 ps, 2.2%; branch 1 at q = (1/5, 1/11, −1/11), ×4, 13 cm⁻¹, 1.6 km/s, 58 ps, 2.2%. The modes nearest Γ also stand for the longer waves that the mesh misses, so their shares, and those of the lowest frequencies, depend on the mesh. The four-phonon rates are sampled at random, so the lifetime and share of a mode that is scattered mostly that way can be far off.", "It would be 54% higher without four-phonon scattering, the same with one isotope of each element, and 1% lower by relaxation times, which treat every collision as resisting the flow. Tunnelling between modes gives 15% of it, or 0.13 W/(m K), which is left out of the shares of the heat above. Our own correction for the longest sound waves, which phono3py's mesh samples poorly, gives 14% of the conductivity. In grains of 100 nm, whose walls scatter every phonon, it is 0.62 W/(m K), or 76% as much. That includes 0.13 W/(m K) of tunnelling, which was calculated again with the walls' scattering added to the modes' widths. Of the heat in those grains, tunnelling aside, half is carried below 32 cm⁻¹ and nine tenths below 95, and the lowest three branches carry 53%. With tunnelling, the conductivity within such a grain is 0.58 W/(m K) along a, 0.67 along b and 0.67 along c. Tunnelling isn't calculated again for the mean values without four-phonon scattering and with one isotope of each element, but is held at 0.13 W/(m K).", "By the fitted force constants, the lowest optical mode at Γ is 34 cm⁻¹, with 49% of its kinetic energy on Hg, 21% on Te, 19% on Cu and 11% on Se; and the lowest mode of the waves that double the cell, at the zone-boundary point q = (1, 0, 0), is 29 cm⁻¹, with 69% of its kinetic energy on Hg and 14% on Te. Under 40 cm⁻¹ the fit can be off by tens of cm⁻¹, and can hide a weak instability. A mode can be low because its atoms are heavy, so these shares needn't show which atom is held most loosely.", "At 600 K its phonons are strongly damped. Heat then also shifts their frequencies, which is left out, and can change the value by a third or more.", "A separate calculation of its harmonic spectrum, by frozen waves, found no imaginary mode at its own wavevectors."]}, "run_times": {"this_property": ["Drawing of randomly displaced supercells: 2 s on 4 vCPUs (AMD EPYC).", "r²SCAN+rVV10 single point, 167 runs: from 34 s (24 atoms, 36 k-points) to 6.0 min (32 atoms, 30 k-points) on 4 vCPUs, summing to 4.6 h.", "r²SCAN+rVV10 single point, 11 runs: from 28 s (32 atoms, 30 k-points) to 1.8 min (40 atoms, 4×4×4 k-mesh) on 16 vCPUs, summing to 8.3 min.", "r²SCAN+rVV10 single point, 4 runs: from 3 s (32 atoms, 36 k-points) to 4 s (32 atoms, 3×3×3 k-mesh) on one H100 GPU, summing to 15 s.", "phono3py and FourPhonon, phonon Boltzmann transport with three-phonon scattering and randomly sampled four-phonon processes, after a fit of force constants to given forces (8 atoms, 1,210 three-phonon q-points): 5.8 min on 16 vCPUs (AMD EPYC).", "Together these used 22 vCPU-hours and 15 s of an H100."]}}